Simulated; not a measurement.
{"formula": "Pd9Bi2Sb", "space_group": "P4/mmm", "property": "optical response and colour of a metal", "method": {"name": "r²SCAN", "program": "dft", "known_error": "In our tests on 21 metals, its reflectance near 633 nm missed the measured one by 4 percentage points in the median, but by 19 to 28 in copper, TiN and AuAl₂, and in an earlier test by 38 in VN."}, "notes": ["The spectrum is that of independent particles, without local fields or spin–orbit coupling. The free electrons' damping isn't calculated, but taken as 0.1 eV. The transitions between bands are smeared by 0.1 eV, and their lifetimes, which would smooth peaks and dips, are left out.", "A reflectance is a flat surface's at normal incidence, and the colour is that of its mirror reflection in daylight. They and ε are means over polarisations. The film is free-standing and has that mean ε, and the sunlight is AM1.5G. The sphere is far smaller than the wavelength, and a value for a range is a mean over photon energy.", "The lowest plasmon is taken as the first energy at which ε₁ rises through zero with an ε₂ under 2, or under 5 if that zero is sharp. The strongest peak of energy loss can lie far higher. Over 8 eV ε₁ often grazes zero, so the plasmon can be many eV wide, and another zero could have counted. Its energy hasn't been tested against measurement."], "structure": {"cell": {"a": 4.081, "c": 12.211}, "sites": [["Pd", "1a", 0, 0, 0], ["Pd", "2e", 0, 0.5, 0.5], ["Pd", "2g", 0, 0, 0.3295], ["Pd", "4i", 0, 0.5, 0.1591], ["Bi", "2h", 0.5, 0.5, 0.3309], ["Sb", "1c", 0.5, 0.5, 0]], "relaxed_in": "r²SCAN", "starting_structure": "a calculated one from the Alexandria database"}, "values": {"unscreened_plasma_energy_of_free_electrons_eV": 4.23, "least_unscreened_plasma_energy_over_polarisations_eV": 4.0, "polarisation_of_plasmon_and_onset": "none, as they are those of the mean ε", "lowest_plasmon_eV": 13.59, "interband_onset_eV": null, "reflectance_percent": {"450 nm": 63, "550 nm": 65, "633 nm": 66, "650 nm": 66}, "permittivity_at_633_nm": {"ε1": -7.4, "ε2": 35}, "interband_ε2": {"0.5 eV": 37, "0.75 eV": 23, "1 eV": 22, "1.25 eV": 19, "1.5 eV": 30, "2 eV": 33, "3 eV": 11, "5 eV": 7.3}, "plasmonic_quality_−ε1/ε2_at_633_nm": 0.21, "colour_CIELAB": {"L*": 84, "a*": 0, "b*": 2, "C*": 2}, "sunlight_absorbed_by_an_opaque_piece_percent": 39, "daylight_through_a_10_nm_film_percent": 16, "width_of_hyperbolic_range_eV": 0.0, "absorption_of_a_small_sphere_in_water_um2_per_um3": {"400 to 700 nm": 14, "700 to 1350 nm": 4.2}, "mean_interband_ε2_from_800_to_2500_nm": 24}, "ground_state": {"method": "r²SCAN", "program": "dft", "energy_above_hull_meV_per_atom": 46, "magnetic_order": "none"}, "notes_on_the_results": {"notes": ["The free electrons' plasma energy is 4.23 eV (4.3 across c and 4.0 along c). The mean ε₁ first rises through zero at 1.04 eV, but with an ε₂ of 23 that is too damped to count as a plasmon. The lowest zero that is sharp, or has little loss, is the plasmon at 13.59 eV.", "Up to 8 eV, the mean ε₂ of the transitions between bands has a local peak of 44 at 1.8 eV. It is already over 1 at 0.3 eV, the lowest energy that is looked at, so no onset is given. A clear window, in which it stays under 1 just above the plasmon, is looked for only where the plasmon lies under 5 eV.", "The absorption of a small sphere of it in water has no strong, clear peak between 0.5 and 5 eV, but rises to 64 μm² per μm³ by 5 eV. The sphere's plasmon needs ε₁ near −3.5 and a small ε₂."]}, "run_times": {"this_property": ["r²SCAN single point with independent-particle optics (12 atoms, 288 k-points, 214 bands, k·p interpolation between the k-points): 2.6 min on 4 vCPUs (AMD EPYC)."]}}